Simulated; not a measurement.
{"material": "amorphous Hf₄₈La₃₇Al₁₅ oxide", "family": "amorphous high-κ oxides", "design": {"base": "Hf", "second": "La", "second_percent": 37, "third": "Al", "third_percent": 15, "fourth": null, "fourth_percent": 0, "nitrogen": 0}, "nominal_atomic_percent": {"Al": 5.47, "Hf": 17.52, "La": 13.5, "O": 63.5}, "method": "One cell of this glass, which learned potentials quenched from the melt and DFT then relaxed. One cell's values scatter about the glass's. Springs kept the hot anions from pairing. So fast a quench leaves more disorder than a real glass has, and the composition may really crystallise or unmix. VASP then calculated the cells in r²SCAN+rVV10 at one k-point, without spin. A cell counts as relaxed if no force is over 0.15 eV/Å. A learned potential proposes how the ions follow a strain or a field, and directions in which it slides are pinned. That can leave one cell's modulus a fifth too high. The moduli are Voigt's averages, an upper bound. Neighbours are counted within 1.32 times the cation's usual distance to its three nearest anions, and their means are over the cations. The mean bond length averages each kind of bond's median. The formation energy is from the elements' crystals and molecules, whose runs had their own cutoff and k-meshes, with no correction. The electrons' responses are plain r²SCAN's. The spectrum is of independent electrons on a finer mesh, with the empty bands raised by HSE06's shift. Tauc's line is fitted where α is 30,000 to 200,000 per cm, and no gap is given where it ends well below the cells' lowest transitions. The index is at 633 nm, from ε∞ in a finite field, with that spectrum's dispersion.", "check_against_measurements": {"summary": "Against measurements on dense films and bulk glasses of oxides and oxynitrides, this method's mean error, and its root-mean-square error in a change, were: density 1% low and 5% (45 cases); Young's modulus 18% low and 21% (29 cases); index 1% high and 3% (34 cases); dielectric constant κ 3% low and 37% (76 cases); Tauc gap 13% low and 23% (31 cases, and 1 with no value). Over amorphous materials of all sorts, they were 1% high and 2% for 50 bond lengths, and 1% high and 13% for 53 coordination numbers. No formation energy or thermal conductivity was compared.", "properties": {"density": {"bar": "met", "least_change_taken_as_resolved": "12%"}, "Young's modulus": {"bar": "missed, with an error in a change of 21% (23% among films), against a bar of 11% and 64% for predicting no change", "least_change_taken_as_resolved": "26%"}, "refractive index": {"bar": "missed, with an error in a change of 4.1% among films, against a bar of 3.5% and 19% for predicting no change", "least_change_taken_as_resolved": "7%"}, "dielectric constant κ": {"bar": "missed, with an error in a change of 37% (45% among films), against a bar of 15% and 90% for predicting no change", "least_change_taken_as_resolved": "57%"}, "Tauc gap": {"bar": "missed, with an error in a change of 23%, against a bar of 9% and 39% for predicting no change", "least_change_taken_as_resolved": "26%"}, "mean bond length": {"bar": "missed, with an error in a change of 2.7% among films, against a bar of 2% and 22% for predicting no change", "least_change_taken_as_resolved": "4%"}, "mean coordination number": {"bar": "missed, with an error in a change of 13% (15% among films), against a bar of 10% and 69% for predicting no change", "least_change_taken_as_resolved": "17%"}}}, "known_limit": "In the comparison with measurements, five of nine films with much La or Zr had a calculated κ of 1.6 to 1.8 times the measured one, though two of LaLuO₃ had a third too little. So a rise in κ that comes from adding either may not be real.", "atoms_in_the_cell": {"Al": 6, "Hf": 18, "La": 14, "O": 66}, "density_g_per_cm3": 7.349, "youngs_modulus_gpa": 107.022, "mean_coordination": 6.289, "mean_bond_length_angstrom": 2.244, "formation_energy_ev_per_atom": -3.695, "bulk_modulus_gpa": 114.438, "shear_modulus_gpa": 39.811, "failures": [], "structure_from_the_learned_potential": {"cubic_cell_side_angstrom": 11.325, "positions_angstrom": {"Al": [[9.24, 1.016, 9.766], [4.78, 7.129, 2.801], [0.289, 1.332, 7.975], [7.473, 3.045, 10.43], [9.481, 9.158, 9.539], [6.189, 2.468, 6.234]], "Hf": [[10.153, 2.727, 0.707], [2.01, 4.281, 8.89], [9.837, 7.865, 6.213], [1.364, 7.277, 3.035], [4.035, 5.322, 6.561], [0.839, 10.302, 5.598], [7.104, 4.841, 1.803], [6.48, 10.702, 10.011], [0.916, 10.705, 10.85], [10.37, 5.198, 3.49], [1.512, 4.404, 1.334], [1.461, 0.81, 2.449], [5.121, 3.533, 8.741], [4.487, 3.353, 3.254], [7.126, 8.191, 0.595], [1.863, 7.359, 7.592], [6.982, 9.388, 3.909], [3.956, 2.079, 0.169]], "La": [[7.097, 5.997, 5.233], [8.061, 10.841, 6.888], [9.556, 3.962, 7.929], [4.211, 0.159, 4.576], [4.088, 10.159, 1.256], [3.579, 0.406, 8.337], [7.576, 6.602, 9.018], [4.868, 8.72, 6.787], [9.675, 1.51, 4.561], [3.506, 7.324, 10.589], [10.997, 6.678, 11.007], [7.106, 1.033, 1.939], [1.631, 3.353, 5.464], [10.223, 9.569, 2.834]], "O": [[10.526, 3.733, 4.815], [2.438, 9.351, 11.083], [9.69, 5.678, 9.357], [2.672, 2.136, 3.732], [8.835, 8.065, 10.75], [8.12, 8.318, 5.315], [1.059, 4.121, 10.733], [7.505, 1.232, 10.436], [7.153, 4.099, 9.001], [6.775, 10.272, 0.636], [3.378, 3.666, 1.405], [1.772, 5.352, 7.039], [0.878, 8.949, 4.106], [4.015, 5.297, 8.846], [8.023, 8.483, 2.374], [11.069, 7.608, 1.916], [6.477, 3.214, 2.846], [5.62, 10.512, 3.001], [8.995, 8.474, 8.0], [5.476, 1.811, 7.744], [9.314, 2.876, 10.027], [5.631, 3.104, 10.74], [1.155, 5.222, 3.323], [1.55, 6.39, 9.387], [0.547, 3.11, 8.031], [8.062, 3.434, 0.731], [10.616, 6.826, 4.577], [0.365, 10.664, 1.459], [3.309, 2.71, 9.618], [6.189, 10.318, 5.585], [3.724, 4.589, 4.724], [8.544, 10.637, 9.389], [7.841, 1.895, 6.091], [2.807, 10.787, 2.997], [8.882, 6.049, 6.704], [6.219, 8.575, 10.03], [3.213, 7.824, 2.92], [10.095, 10.097, 5.799], [0.208, 0.214, 3.944], [9.365, 1.83, 2.28], [5.737, 7.712, 4.174], [2.368, 0.785, 0.506], [5.871, 4.177, 6.631], [0.444, 8.499, 6.841], [4.759, 1.49, 1.919], [5.28, 5.427, 2.633], [8.366, 5.407, 3.203], [0.761, 1.014, 6.315], [3.259, 8.413, 8.543], [1.884, 6.364, 0.979], [5.776, 6.655, 7.058], [2.83, 10.416, 6.284], [1.305, 0.365, 9.041], [11.128, 9.231, 10.039], [9.862, 1.149, 8.078], [3.245, 7.166, 6.132], [7.083, 6.147, 0.258], [8.294, 11.009, 3.706], [3.325, 3.437, 7.249], [5.207, 2.178, 4.83], [5.741, 10.505, 8.169], [5.176, 7.906, 1.237], [4.718, 0.316, 10.52], [0.603, 2.566, 1.784], [10.579, 4.722, 1.418], [10.532, 0.885, 10.975]]}}, "structure_relaxed_by_dft": {"cubic_cell_side_angstrom": 11.294, "positions_angstrom": {"Al": [[9.224, 1.001, 9.737], [4.749, 7.118, 2.826], [0.284, 1.337, 7.94], [7.464, 3.044, 10.393], [9.455, 9.103, 9.511], [6.195, 2.492, 6.222]], "Hf": [[10.145, 2.739, 0.676], [1.977, 4.266, 8.886], [9.82, 7.83, 6.2], [1.342, 7.225, 3.112], [4.01, 5.315, 6.558], [0.839, 10.289, 5.592], [7.086, 4.84, 1.778], [6.466, 10.667, 9.974], [0.916, 10.67, 10.809], [10.34, 5.198, 3.487], [1.518, 4.394, 1.352], [1.444, 0.796, 2.436], [5.092, 3.519, 8.729], [4.471, 3.359, 3.237], [7.081, 8.161, 0.58], [1.846, 7.356, 7.592], [6.972, 9.373, 3.887], [3.95, 2.069, 0.175]], "La": [[7.052, 5.996, 5.197], [8.062, 10.818, 6.879], [9.491, 3.916, 7.829], [4.215, 0.202, 4.555], [4.072, 10.149, 1.259], [3.567, 0.391, 8.314], [7.521, 6.558, 8.987], [4.844, 8.705, 6.741], [9.653, 1.508, 4.529], [3.499, 7.286, 10.572], [10.945, 6.613, 10.981], [7.091, 1.03, 1.909], [1.603, 3.366, 5.442], [10.191, 9.521, 2.832]], "O": [[10.463, 3.735, 4.831], [2.443, 9.324, 11.039], [9.654, 5.637, 9.295], [2.668, 2.141, 3.715], [8.803, 8.016, 10.724], [8.157, 8.28, 5.23], [1.016, 4.108, 10.716], [7.49, 1.225, 10.401], [7.128, 4.081, 8.96], [6.738, 10.23, 0.634], [3.396, 3.679, 1.389], [1.781, 5.341, 7.037], [0.871, 8.943, 4.102], [4.009, 5.288, 8.833], [7.986, 8.433, 2.352], [10.998, 7.487, 1.99], [6.447, 3.202, 2.749], [5.602, 10.487, 2.997], [8.948, 8.443, 7.965], [5.464, 1.813, 7.707], [9.294, 2.853, 9.968], [5.629, 3.086, 10.724], [1.162, 5.139, 3.337], [1.538, 6.37, 9.377], [0.526, 3.11, 8.008], [8.082, 3.466, 0.704], [10.722, 6.783, 4.623], [0.344, 10.622, 1.446], [3.282, 2.721, 9.62], [6.21, 10.31, 5.566], [3.707, 4.578, 4.722], [8.532, 10.593, 9.384], [7.868, 1.964, 6.122], [2.789, 10.755, 3.013], [8.858, 6.013, 6.643], [6.186, 8.542, 9.993], [3.186, 7.788, 2.988], [10.066, 10.089, 5.786], [0.201, 0.214, 3.936], [9.349, 1.844, 2.256], [5.703, 7.726, 4.197], [2.362, 0.762, 0.5], [5.845, 4.189, 6.608], [0.439, 8.508, 6.838], [4.724, 1.466, 1.933], [5.299, 5.431, 2.694], [8.344, 5.409, 3.194], [0.764, 1.044, 6.279], [3.252, 8.399, 8.513], [1.889, 6.352, 1.006], [5.759, 6.656, 7.05], [2.84, 10.426, 6.275], [1.296, 0.356, 8.996], [11.103, 9.18, 10.006], [9.834, 1.118, 8.043], [3.2, 7.155, 6.108], [6.996, 6.117, 0.216], [8.281, 10.978, 3.654], [3.307, 3.412, 7.244], [5.26, 2.202, 4.787], [5.729, 10.481, 8.139], [5.136, 7.877, 1.255], [4.712, 0.322, 10.489], [0.62, 2.552, 1.765], [10.565, 4.708, 1.423], [10.532, 0.875, 10.929]]}}, "run_times": ["melt and quench on the learned potential PET-MAD-S 1.6 (with VASP's single points, to correct its pressure), 6 runs (96 to 104 atoms): 7,357 to 12,151 s each on 4 vCPUs (AMD EPYC).", "r²SCAN+rVV10 relaxation in VASP, 6 runs (96 to 104 atoms): 621 to 2,194 s each on 16 vCPUs (AMD EPYC, Intel Xeon).", "r²SCAN response to a field in VASP, 4 runs (96 to 104 atoms): 1,416 to 3,282 s each on 16 vCPUs (AMD EPYC, Intel Xeon).", "r²SCAN+rVV10 force constants in VASP, 4 runs (96 to 104 atoms): 883 to 1,784 s each on 16 vCPUs (AMD EPYC, Intel Xeon).", "r²SCAN+rVV10 elastic constants in VASP, 6 runs (96 to 104 atoms): 1,589 to 5,209 s each on 16 vCPUs (AMD EPYC, Intel Xeon).", "HSE06 levels in VASP, 4 runs (96 to 104 atoms): 322 to 512 s each on 16 vCPUs (AMD EPYC, Intel Xeon).", "r²SCAN optical spectrum in VASP, 4 runs (96 to 104 atoms): 1,079 to 1,637 s each on 16 vCPUs (AMD EPYC, Intel Xeon)."]}